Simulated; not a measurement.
{"formula": "RbI", "space_group": "Fm-3m", "property": "the optical frequencies, with the atoms that move in each", "method": {"name": "lattice dynamics at Γ, starting from the crystal as relaxed in r²SCAN+rVV10", "program": "our DFT code", "run_in": "r²SCAN+rVV10", "as_run": ["Our DFT code calculated the vibrations at Γ from displacements in r²SCAN+rVV10, for the relaxed crystal."], "in_general": "The harmonic frequencies at the zone centre of the primitive cell are calculated in the ground state's own method and magnetic order, for a metal or an insulator. They leave out the longitudinal shift, anharmonicity and the rest of the zone, so they can't show that a crystal is stable. Against 15 or more crystals' measurements, r²SCAN's and HSE06's highest frequency was typically 2 or 3% off, more if soft. Our DFT code gives the force constants, or VASP the forces on displaced atoms, from which our own scripts take them. The scripts impose the crystal's symmetry and the acoustic sum rule, and find the modes."}, "notes": ["Our DFT code calculated the vibrations at Γ from displacements in r²SCAN+rVV10, for the relaxed crystal."], "structure": {"cell": {"a": 7.303}, "sites": [["Rb", "4a", 0, 0, 0], ["I", "4b", 0.5, 0.5, 0.5]], "relaxed_in": "r²SCAN+rVV10", "starting_structure": "a measured one from the Crystallography Open Database"}, "values": {"lowest_optical_vibration_at_Γ_in_cm⁻¹": 82, "highest_vibration_at_Γ_without_the_longitudinal_shift_in_cm⁻¹": 82}, "notes_on_the_results": {"notes": ["Optical vibrations at Γ in cm⁻¹: 82 (×3). Its kinetic energy is 60% Rb and 40% I. In a polar crystal these are the transverse frequencies.", "Each element's frequency in cm⁻¹, if one of its atoms moved in every primitive cell, all in step, with the other atoms held, as a root mean square over sites and directions: Rb 63 and I 52. The root mean square of all the frequencies at Γ, with the three acoustic ones as zero, is 58 cm⁻¹."]}, "run_times": {"this_calculation": ["Our DFT code, r²SCAN+rVV10 finite-difference Γ-point phonons with their ground state (2 atoms, 5×5×5 k-mesh): 70 s on 4 vCPUs (Intel Xeon)."]}}